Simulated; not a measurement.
{"formula": "Rb2Pb(OH)6", "space_group": "R-3", "property": "spin–orbit splittings at the band edges", "method": {"name": "r²SCAN with spin–orbit coupling", "program": "dft", "known_error": "In our tests on 11 semiconductors with no atom heavier than tellurium, r²SCAN's split-off energies were typically 5% under the measured ones (in Carrier and Wei, arXiv:cond-mat/0403409), while its gaps are usually too narrow, and its spin splittings have had only one test against measurement (Sakano et al., arXiv:1205.3005)."}, "notes": ["The bands, and so the gap, were made self-consistent with spin–orbit coupling, with no atom moved.", "The crystal has an inversion, which with time reversal keeps every level twofold, so no band's spins are split.", "The remaining notes are on the crystal's structure and ground state.", "The gap in r²SCAN is typically 20 to 30% too narrow, by our tests."], "structure": {"cell": {"a": 6.867, "c": 12.992}, "sites": [["Rb", "6c", 0, 0, 0.2897], ["Pb", "3a", 0, 0, 0], ["O", "18f", 0.0396, 0.4597, 0.7632], ["H", "18f", 0.007, 0.5609, 0.803]], "relaxed_in": "r²SCAN", "starting_structure": "a calculated one, made by putting other elements into a structure from the Materials Project or the Crystallography Open Database and relaxing it with the learned potential PET-OMat"}, "values": {"r²SCAN_gap_without_the_coupling_eV": 2.8, "r²SCAN_gap_with_the_coupling_eV": 2.8, "valence_top_at": "Γ", "conduction_bottom_at": "Γ", "valence_spin_splitting_meV": 0, "valence_spin_splitting_coefficient_α_eV_Å": 0, "conduction_spin_splitting_meV": 0, "conduction_spin_splitting_coefficient_α_eV_Å": 0}, "ground_state": {"method": "r²SCAN", "program": "dft", "energy_above_hull_meV_per_atom": 0, "magnetic_order": "none"}, "notes_on_the_results": {"notes": ["Without the coupling, neither edge is a threefold level that lies clear of the other bands, so no split-off energy is given."]}, "run_times": {"this_property": ["r²SCAN+SOC single point with band energies (15 atoms, 4×4×4 k-mesh, with a search for the band edges over many further k-points): 7 s on 16 vCPUs (Intel Xeon)."]}}